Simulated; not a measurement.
{"formula": "CsRu(PO4)2", "space_group": "R-3", "property": "relaxed structure and formation energy", "method": {"name": "r²SCAN", "program": "dft", "known_error": "On oxides and halides in our tests, it missed measured formation enthalpies by 0.07 eV per atom and volumes by 1% on average. Its competing phases and elements may have used any of our builds. Put on one zero, their energies agreed within 0.13 meV per atom in nine of ten, but about one magnetic run in fifty ended in another state."}, "notes": ["A learned potential took the relaxation's first steps, and DFT finished it. No distortion of lower symmetry was looked for, except any that an order of spins or orbitals brings, so the crystal may be unstable against one.", "The hull is built from a list of measured and predicted phases of these elements, in the same method. Most of those were relaxed by a learned potential and then loosely by DFT, which in a few left the potential's cell as it was.", "In our tests the cohesive energies of 22 transition metals missed by 0.4 eV per atom on average, and a compound carries its elements' errors in proportion.", "A label such as O1 counts that element's sites, in the structure's order.", "The formation energy is relative to bcc Cs, hcp Ru, black P (measured enthalpies usually start from red P or else from white P, which lies higher) and O₂ molecules.", "Our list of phases has no other structure of this formula, so none was compared.", "Its gap is called direct or indirect in the zone of the magnetic cell, which is twice as large as the crystal's primitive cell and folds its bands.", "The calculation leaves out spin–orbit coupling, which is strong on Ru, and can change or remove the moments, and with them the order and any gap.", "r²SCAN can choose the wrong magnetic order, or give one to a crystal that really has none."], "caution": "Some of these results are doubtful; see the notes after them.", "structure": {"cell": {"a": 4.841, "c": 27.468}, "sites": [["Cs", "3a", 0, 0, 0], ["Ru", "3b", 0, 0, 0.5], ["P", "6c", 0, 0, 0.228], ["O", "6c", 0, 0, 0.282], ["O", "18f", 0.0157, 0.387, 0.8741]], "relaxed_in": "r²SCAN", "before_relaxation": {"source": "a calculated one from the Alexandria database", "space_group": "R-3", "cell": {"a": 4.919, "c": 27.835}, "sites": [["Cs", "3a", 0, 0, 0], ["Ru", "3b", 0, 0, 0.5], ["P", "6c", 0, 0, 0.2278], ["O", "6c", 0, 0, 0.2818], ["O", "18f", 0.0164, 0.3907, 0.8744]]}}, "values": {"formation_energy_eV_per_atom": -2.003, "energy_above_hull_meV_per_atom": 0, "cohesive_energy_eV_per_atom": 5.04, "band_gap_eV": 0.86, "gap_is_direct": false, "least_direct_gap_eV": 1.02, "density_g_per_cm3": 3.79, "volume_Å3_per_atom": 15.49, "magnetic_order": "antiferromagnetic", "kind_of_order_is_decided_in_this_method": true, "net_moment_μB_per_formula_unit": 0.0, "dimensions_of_bonding": 3, "is_polar": false, "nearest_neighbours_Å": {"P–O": 1.48, "Ru–O": 1.93, "Cs–O": 3.13}, "neighbours": {"Cs": "6 O at 3.13 Å [CsO₆ octahedron, angles 79 to 101°; 6 more O at 3.92 Å]", "Ru": "6 O at 1.93 Å [RuO₆ octahedron]", "P": "4 O (1 at 1.48 and 3 at 1.56 Å)", "O1": "1 P at 1.48 Å and 3 Cs at 3.13 Å", "O2": "1 P at 1.56 Å and 1 Ru at 1.93 Å (P–O–Ru 138°)"}, "lowest_mixture_of_other_formulas": [{"formula": "RuO(PO4)", "space_group": "C2/c", "share_of_atoms": 0.583, "formation_energy_eV_per_atom": -1.666, "structure_is_from": "our own calculations"}, {"formula": "CsPO3", "space_group": "P2_1/c", "share_of_atoms": 0.417, "formation_energy_eV_per_atom": -2.452, "structure_is_from": "the Materials Project"}], "energy_above_that_mixture_meV_per_atom": -9}, "notes_on_the_results": {"notes": ["Through its 6 O, Ru shares corners with 6 P. Through its 4 O, P shares corners with 3 Ru. That count leaves out Cs.", "The relaxed crystal is itself among the listed phases, one from Alexandria.", "A non-collinear magnetic order, of which none was calculated, is likely to be lower.", "Without a U, the gap in r²SCAN of a compound with moments on an open d shell can be several times too narrow."]}, "run_times": {"relaxation_and_ground_state": ["The learned potential PET-MAD, first guess at the structure, which DFT may not use (12 atoms): 15 s on 4 vCPUs (Intel Xeon).", "r²SCAN single point, 4 runs (12 atoms): from 6 s (108 k-points, light settings) to 13 s (50 k-points, spin-polarised) on 4 vCPUs (Intel Xeon), summing to 38 s.", "r²SCAN single point, 5 runs (spin-polarised): from 5 s (24 atoms, 64 k-points, light settings) to 36 s (24 atoms, 112 k-points) on 16 vCPUs (Intel Xeon), summing to 76 s.", "r²SCAN relaxation, 2 runs (spin-polarised, 6 steps): 9 s (12 atoms, 108 k-points) and 37 s (24 atoms, 54 k-points) on 16 vCPUs (Intel Xeon).", "r²SCAN single point with band energies, 2 runs (24 atoms, 112 k-points, spin-polarised): 44 s (bands at 67 k-points) and 91 s (bands at 197 k-points) on 16 vCPUs (Intel Xeon).", "Together these used 72 vCPU-minutes."]}}